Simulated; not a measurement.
{"formula": "ZnTiSiO5", "space_group": "Cc", "property": "band gap under pressure", "method": {"name": "r²SCAN, from cells of slightly less and more volume with the shape and atoms relaxed, at 0 K", "program": "dft", "known_error": "In our tests of r²SCAN on nine mostly stiff crystals without moments, the gap's dE/d ln V was on average 1.0 eV from the measured one and its dE/dP 7 meV per GPa, though a soft crystal's error per GPa can be many times that."}, "notes": ["The remaining notes are on the crystal's structure and ground state.", "In a wide-gap oxide of Ti, V, Nb, Ta, Mo or W, the gap in r²SCAN is typically 0 to 15% below the measured edge of absorption, by our tests."], "structure": {"cell": {"a": 7.099, "b": 8.088, "c": 7.268, "beta": 115.95}, "sites": [["Zn", "4a", 0, 0.2072, 0], ["Ti", "4a", 0.1207, 0.4926, 0.3513], ["Si", "4a", 0.1398, 0.154, 0.6275], ["O", "4a", 0.0749, 0.2723, 0.773], ["O", "4a", 0.1373, 0.4114, 0.1265], ["O", "4a", 0.2091, 0.2741, 0.4873], ["O", "4a", 0.3397, 0.0425, 0.7721], ["O", "4a", 0.4517, 0.4715, 0.9916]], "relaxed_in": "r²SCAN", "starting_structure": "a calculated one from the Alexandria database"}, "values": {"gap_slope_with_pressure_meV_per_GPa": -12.5, "gap_slope_with_log_volume_eV": 1.59, "least_direct_gap_slope_with_log_volume_eV": 1.56, "hydrostatic_bulk_modulus_GPa": 127}, "ground_state": {"method": "r²SCAN", "program": "dft", "energy_above_hull_meV_per_atom": 52, "band_gap_eV": 3.46, "magnetic_order": "none"}, "notes_on_the_results": {"notes": ["With 2% less and more volume (steps of 0.02 in ln V), and the shape and atoms relaxed, the pressure changes by +2.58 and −2.49 GPa, which is a bulk modulus of 127 GPa. Each 1% of volume changes a by 0.47%, b by 0.09% and c by 0.46%, and the angles too.", "The r²SCAN gap changes by −34 meV when squeezed and by +29 meV when stretched, so dE/d ln V is 1.59 eV and dE/dP is −12.5 meV per GPa.", "The least direct gap changes by −34 meV when squeezed and by +29 meV when stretched, so its dE/d ln V is 1.56 eV and its dE/dP is −12.3 meV per GPa."]}, "run_times": {"this_property": ["r²SCAN relaxation in a fixed cell, 9 runs (16 atoms, 243 k-points): from 17 s (2 steps) to 34 s (6 steps) on 16 vCPUs (AMD EPYC), summing to 4.5 min.", "r²SCAN single point with band energies, 3 runs (16 atoms, bands at 49 k-points): from 23 s (63 k-points) to 25 s (48 k-points) on 4 vCPUs (AMD EPYC), summing to 72 s.", "Together these used 77 vCPU-minutes."]}}